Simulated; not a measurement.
{"formula": "Zn2FeSbO6", "space_group": "P2_1/m", "property": "electric field gradients and quadrupole couplings", "method": {"name": "r²SCAN+U (U = 2.5 eV on Fe)", "program": "dft", "known_error": "In our tests on 74 crystals, none a known magnet or with a U, 83 quadrupole couplings lay typically 10% from the measured ones, but small ones can be far off, and in four salts with nearly degenerate d orbitals Fe's Mössbauer splittings were mostly 1.6 to 3 times too large."}, "notes": ["The gradients are for atoms at rest. Vzz is the tensor's principal value of largest size. A coupling is the size of eQVzz/h, for the isotope's tabulated quadrupole moment Q (Stone, IAEA, INDC(NDS)-0833, 2021). A site's number counts its element's sites in the structure's order.", "Spin–orbit coupling is left out, which can move the gradients at and beside Sb. In our tests it moved some heavy elements' by next to nothing, and Bi's in Bi₂Se₃ by over half.", "The gradients are those of the magnetic state, whose order, uneven filling of the orbitals or slight distortion can give a site a gradient or an asymmetry that the structure's symmetry forbids. Where it makes a site's atoms differ, the largest is given. An NQR line leaves out the hyperfine field of that order, which would split it.", "The remaining notes are on the crystal's structure and ground state.", "In our tests on oxides, the gap in r²SCAN with a U missed measured ones by 0.5 eV on average, and was about as often too wide as too narrow.", "r²SCAN+U can choose the wrong magnetic order, or give one to a crystal that really has none."], "caution": "Some of these results are doubtful; see the notes after them.", "values": {"sites": {"Zn1": {"Vzz_1e21_V_per_m2": -6.25, "asymmetry": 0.46, "isotope": "67Zn", "quadrupole_coupling_size_MHz": 18.4, "highest_NQR_line_MHz": 5.33}, "Zn2": {"Vzz_1e21_V_per_m2": -5.19, "asymmetry": 0.63, "isotope": "67Zn", "quadrupole_coupling_size_MHz": 15.3, "highest_NQR_line_MHz": 4.3}, "Fe": {"Vzz_1e21_V_per_m2": 3.38, "asymmetry": 0.82}, "Sb": {"Vzz_1e21_V_per_m2": 17.4, "asymmetry": 0.11, "Vzz_axis": "towards a neighbouring O", "isotope": "121Sb", "quadrupole_coupling_size_MHz": 229, "highest_NQR_line_MHz": 68.5}, "O1": {"Vzz_1e21_V_per_m2": 6.91, "asymmetry": 0.16, "isotope": "17O", "quadrupole_coupling_size_MHz": 4.28, "highest_NQR_line_MHz": 1.28}, "O2": {"Vzz_1e21_V_per_m2": -3.58, "asymmetry": 0.03, "isotope": "17O", "quadrupole_coupling_size_MHz": 2.22, "highest_NQR_line_MHz": 0.665}, "O3": {"Vzz_1e21_V_per_m2": 8.65, "asymmetry": 0.8, "isotope": "17O", "quadrupole_coupling_size_MHz": 5.36, "highest_NQR_line_MHz": 1.46}, "O4": {"Vzz_1e21_V_per_m2": 8.46, "asymmetry": 0.82, "isotope": "17O", "quadrupole_coupling_size_MHz": 5.24, "highest_NQR_line_MHz": 1.43}}}, "structure": {"cell": {"a": 5.196, "b": 7.622, "c": 5.257, "beta": 90.25}, "sites": [["Zn", "2e", 0.0113, 0.25, 0.5526], ["Zn", "2e", 0.5214, 0.25, 0.0185], ["Fe", "2a", 0, 0, 0], ["Sb", "2d", 0.5, 0, 0.5], ["O", "2e", 0.6305, 0.25, 0.4215], ["O", "2e", 0.8881, 0.25, 0.9222], ["O", "4f", 0.1794, 0.0668, 0.3268], ["O", "4f", 0.3333, 0.0668, 0.818]], "relaxed_in": "r²SCAN+U (U = 2.5 eV on Fe)", "starting_structure": "a calculated one from the Alexandria database"}, "ground_state": {"method": "r²SCAN+U", "program": "dft", "energy_above_hull_meV_per_atom": 73, "magnetic_order": "antiferromagnetic"}, "notes_on_the_results": {"notes": ["Among the atoms of Sb, Vzz lies along 2 different directions.", "By Löwdin's projections, Sb's p orbital along the axis of Vzz holds 0.61 electrons, and the two across it 0.61 each on average. These counts move charge from anions to cations, so they compare only between sites with like neighbours, and to about 0.03 electron. In our tests an imbalance of under 0.2 electron followed the gradient poorly.", "Where the asymmetry is near 1, Vzz's sign and axis say little.", "The remaining notes are on the crystal's structure and ground state.", "Another structure of this formula, one from Alexandria in space group R3, lies 51 meV per atom below the crystal."]}, "run_times": {"this_property": ["r²SCAN+U single point with electric field gradients (40 atoms, 96 k-points, spin-polarised): 46 s on 16 vCPUs (AMD EPYC).", "r²SCAN+U single point (40 atoms, 96 k-points, spin-polarised): 79 s on 16 vCPUs (AMD EPYC).", "Together these used 33 vCPU-minutes."]}}